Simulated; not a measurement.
{"formula": "Na2AgCaF6", "space_group": "P1", "property": "refractive index and optical absorption", "method": {"name": "r²SCAN by independent particles, moved to HSE06's gap, without excitons, local fields, phonons or spin–orbit coupling", "program": "dft", "known_error": "We have no test on magnets, and in our tests on 54 other crystals with direct gaps over 1.2 eV, it missed the refractive index measured below the gap by 3% on average."}, "notes": ["The onsets share the error of HSE06's gap. We have no test on such magnets, and in our tests on 44 magnetic insulators of 3d metals HSE06 missed the measured gap by 0.7 eV on average.", "Coordinates of k are in the reciprocal axes of the conventional cell.", "The remaining notes are on the crystal's structure and ground state.", "r²SCAN can choose the wrong magnetic order, or give one to a crystal that really has none."], "caution": "Some of these results are doubtful; see the notes after them.", "values": {"refractive_index_at_long_wavelengths": 1.48, "electronic_permittivity": 2.18, "refractive_index_at_589_nm": 1.5, "refractive_index_at_589_nm_by_polarisation": {"at 63° from b": 1.42, "at 5° from c": 1.53, "at 24° from a": 1.54}, "birefringence_at_long_wavelengths": 0.103, "birefringence_at_589_nm": 0.122, "abbe_number": 27, "onset_of_direct_absorption_at_1_per_μm_eV": 2.95, "onset_above_band_gap_eV": 0.07, "onset_of_direct_absorption_at_10_per_μm_eV": 5.33, "direct_absorption_at_589_nm_per_μm": 0, "efficiency_of_an_ideal_solar_cell_0.5_μm_thick_by_direct_absorption_percent": 1.5}, "structure": {"cell": {"a": 5.609, "b": 5.784, "c": 5.95, "alpha": 62.15, "beta": 89.88, "gamma": 62.03}, "sites": [["Na", "1a", 0, 0, 0], ["Na", "1a", 0.4958, 0.9993, 0.4966], ["Ag", "1a", 0.7096, 0.5767, 0.1232], ["Ca", "1a", 0.2108, 0.5678, 0.6317], ["F", "1a", 0.1148, 0.039, 0.3371], ["F", "1a", 0.2975, 0.1016, 0.7976], ["F", "1a", 0.4367, 0.4706, 0.3351], ["F", "1a", 0.6031, 0.4704, 0.8534], ["F", "1a", 0.8153, 0.7439, 0.3324], ["F", "1a", 0.914, 0.7483, 0.8454]], "relaxed_in": "r²SCAN", "starting_structure": "a calculated one from the Alexandria database"}, "ground_state": {"method": "r²SCAN", "program": "dft", "energy_above_hull_meV_per_atom": 66, "magnetic_order": "ferromagnetic", "kind_of_order_is_decided_in_this_method": false}, "notes_on_the_results": {"notes": ["Every transition is moved up by 1.82 eV, which makes the least direct gap 2.92 eV, as in HSE06. The band gap in HSE06 is 2.87 eV, and without phonons nothing is absorbed between the two.", "The transition across r²SCAN's least direct gap, at a point near k = (0.47, 0.71, 0.5), is forbidden or nearly so: its Kane energy 2|p|²/m is under 0.01 eV. No transition at that point up to 3.0 eV higher has a mean Kane energy of 1 eV.", "Some polarisation reaches 1 per μm at 2.93 eV, and each has done so by 7.21 eV. But they don't all reach it at once until 8.07 eV.", "Up to 10 eV, the mean ε₂, smoothed by 0.1 eV, has peaks of 0.48 at 4.8 eV, 1.2 at 5.6 eV and 2.0 at 6.2 eV.", "Sunlight (AM1.5G) offers 2.6 mA/cm² above the band gap of 2.87 eV, of which a film 500 nm thick on a mirror, with no reflection at its front, absorbs 0.7 by direct transitions. With only the radiative loss of a perfect absorber with that gap, a film's efficiency would be 1.5%. That is as uncertain as the absorption near the edge.", "The shift exceeds the gap that it corrects, so the strength of the absorption near the edge is uncertain. Where that absorption is strong, the index is uncertain too, even at long wavelengths. In a magnet one shift for all transitions is crude, and those within an ion's own shell, which colour many such crystals, are missing.", "The remaining notes are on the crystal's structure and ground state.", "The magnetic order is undecided, since the lowest states are too close to rank with confidence.", "The gap depends on the order: in r²SCAN and on the same k-points, another state, with opposed spins and no net moment, has a gap that is 0.07 eV wider.", "Without a U, the gap in r²SCAN of a compound with moments on an open d shell can be several times too narrow."]}, "run_times": {"this_property": ["HSE06 single point with band energies (10 atoms, 60 k-points, bands at 9 k-points, spin-polarised): 72 s on 16 vCPUs (Intel Xeon).", "r²SCAN single point with independent-particle optics (10 atoms, 280 k-points, 140-point k-mesh for the optics, 82 bands, k·p interpolation between the k-points, spin-polarised): 27 s on 16 vCPUs (AMD EPYC).", "r²SCAN single point with independent-particle optics (10 atoms, 280 k-points, 1 k-point for the optics, 19 empty bands, spin-polarised): 86 s on 16 vCPUs (Intel Xeon).", "Together these used 49 vCPU-minutes."]}}